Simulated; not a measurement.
{"formula": "InTiF4", "space_group": "C2/c", "property": "refractive index and optical absorption", "method": {"name": "r²SCAN+U by independent particles, moved to HSE06's gap, without excitons, local fields, phonons or spin–orbit coupling", "program": "dft", "known_error": "We have no test on magnets, and in our tests on 54 other crystals with direct gaps over 1.2 eV, it missed the refractive index measured below the gap by 3% on average."}, "notes": ["In a magnet one shift for all transitions is crude, and those within an ion's own shell, which colour many such crystals, are missing.", "Spin–orbit coupling, which is left out, may change the gap and this spectrum.", "The onsets share the error of HSE06's gap. In our tests on 44 magnetic insulators of 3d metals, HSE06 missed the measured gap, mostly an edge of absorption, by 0.7 eV on average, and was usually too wide.", "Coordinates of k are in the reciprocal axes of the conventional cell.", "The remaining notes are on the crystal's structure and ground state.", "In our tests on five chlorides and bromides, the gap in r²SCAN with a U was up to 1.5 eV too narrow. We have tested no fluoride, whose gap may be several eV too narrow.", "r²SCAN+U can choose the wrong magnetic order, or give one to a crystal that really has none.", "A U can give moments to a compound with one d electron that really has none, as it does the metal SrVO₃, and VO₂, whose ions really pair."], "caution": "The crystal's structure or ground state is in some doubt; see the notes after the results.", "values": {"refractive_index_at_long_wavelengths": 1.81, "electronic_permittivity": 3.27, "refractive_index_at_589_nm": 1.87, "refractive_index_at_589_nm_by_polarisation": {"nearly perpendicular to the bc plane": 1.8, "along b": 1.85, "at 3° from c": 1.95}, "birefringence_at_long_wavelengths": 0.107, "birefringence_at_589_nm": 0.151, "abbe_number": 17, "onset_of_direct_absorption_at_1_per_μm_eV": 3.19, "onset_above_band_gap_eV": 0.2, "onset_of_direct_absorption_at_10_per_μm_eV": 4.7, "direct_absorption_at_589_nm_per_μm": 0, "efficiency_of_an_ideal_solar_cell_0.5_μm_thick_by_direct_absorption_percent": 2.8}, "structure": {"cell": {"a": 13.225, "b": 5.167, "c": 5.621, "beta": 107.71}, "sites": [["In", "4e", 0, 0.2304, 0.25], ["Ti", "4c", 0.25, 0.25, 0], ["F", "8f", 0.1102, 0.3936, 0.9392], ["F", "8f", 0.207, 0.0546, 0.6734]], "relaxed_in": "r²SCAN+U (U = 1.4 eV on Ti)", "starting_structure": "a calculated one from the Open Quantum Materials Database"}, "ground_state": {"method": "r²SCAN+U", "program": "dft", "energy_above_hull_meV_per_atom": 0, "magnetic_order": "ferromagnetic", "kind_of_order_is_decided_in_this_method": false}, "notes_on_the_results": {"notes": ["Every transition is moved up by 1.26 eV, which makes the least direct gap 3.04 eV, as in HSE06. The band gap in HSE06 is 3.00 eV, and without phonons nothing is absorbed between the two.", "The transition across r²SCAN+U's least direct gap, at the zone-boundary point k = (1, 0, 0), is forbidden or nearly so: its Kane energy 2|p|²/m is under 0.01 eV. The first transition at that point whose mean Kane energy is 1 eV or more lies 1.93 eV higher.", "Some polarisation reaches 1 per μm at 3.16 eV, and at 4.02 eV all of them do, a spread of 0.86 eV. The first polarisation lies along b and the last along a, 90° apart. In between, the strongest absorption falls back to 1.9 per μm, at 3.84 eV.", "Up to 10 eV, the mean ε₂, smoothed by 0.1 eV, has peaks of 0.49 at 3.5 eV, 4.6 at 5.2 eV, 4.3 at 7.6 eV and 2.5 at 9.0 eV.", "Sunlight (AM1.5G) offers 1.9 mA/cm² above the band gap of 3.00 eV, of which a film 500 nm thick on a mirror, with no reflection at its front, absorbs 1.1. With only the radiative loss of a perfect absorber with that gap, a film's efficiency would be 2.8%.", "The remaining notes are on the crystal's structure and ground state.", "The magnetic order is undecided, since the lowest states are too close to rank with confidence."]}, "run_times": {"this_property": ["HSE06 single point with band energies (12 atoms, 48 k-points, bands at 3 k-points, spin-polarised): 26 s on 16 vCPUs (AMD EPYC).", "r²SCAN+U single point with independent-particle optics (12 atoms, 256 k-points, 103 bands, k·p interpolation between the k-points, spin-polarised): 31 s on 16 vCPUs (AMD EPYC).", "r²SCAN+U single point with independent-particle optics (12 atoms, 256 k-points, 1 k-point for the optics, 29 empty bands, spin-polarised): 37 s on 16 vCPUs (AMD EPYC).", "Together these used 25 vCPU-minutes."]}}